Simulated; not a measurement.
{"formula": "Pd2Se3", "space_group": "C2/m", "property": "Bader charges", "method": {"name": "r²SCAN, with Bader's analysis of the density", "program": "our DFT code", "known_error": "In our tests on over 100 crystals, our DFT code's and VASP's mean charges of an element differed by 0.01 e in the median, and by about 0.3 e at most, in perchlorates, where our DFT code's match a calculation with all the electrons."}, "notes": ["Sites are numbered by element in the order of the structure's list, and are given only where an element's atoms differ by 0.05 e or more.", "A Bader charge is not an oxidation state: in a salt it's usually smaller, and in an alloy it also counts how the atoms share the space.", "Our own script averages the atoms' charges, and gives any maximum of the density on a bond between two like atoms of a non-metal or metalloid to those atoms.", "Electrons between the atoms, as in an electride, count as an atom's unless the density has a maximum there."], "values": {"mean_charges_e": {"Pd": 0.24, "Se": -0.16}, "charges_of_unlike_sites_e": {"Pd1": 0.26, "Pd2": 0.16, "Pd3": 0.28, "Se1": -0.12, "Se2": -0.18, "Se3": -0.19}, "mean_basin_volumes_Å3": {"Pd": 18.5, "Se": 22.7}}, "structure": {"cell": {"a": 14.983, "b": 3.851, "c": 7.394, "beta": 100.15}, "sites": [["Pd", "2a", 0, 0, 0], ["Pd", "2d", 0, 0.5, 0.5], ["Pd", "4i", 0.2466, 0, 0.7402], ["Se", "4i", 0.1753, 0, 0.0736], ["Se", "4i", 0.3331, 0, 0.4635], ["Se", "4i", 0.4556, 0, 0.176]], "relaxed_in": "r²SCAN", "starting_structure": "a calculated one from the Open Quantum Materials Database"}, "ground_state": {"method": "r²SCAN", "program": "our DFT code", "energy_above_hull_meV_per_atom": 111, "magnetic_order": "none"}, "notes_on_the_results": {"notes": ["The remaining notes are on the crystal's structure and ground state.", "Another structure of this formula, one from OQMD in space group Pmmn, lies 100 meV per atom below the crystal."]}, "run_times": {"this_property": ["Our DFT code, r²SCAN single point with Bader charges (10 atoms, 480 k-points): 20 s on 16 vCPUs (Intel Xeon)."]}}